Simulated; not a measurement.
{"formula": "YFe4Si2", "space_group": "Pnnm", "property": "plasma frequency and Fermi velocity", "method": {"name": "r²SCAN", "program": "The DFT code and BoltzTraP2 26.3.1", "known_error": "In our tests on 28 metals, its plasma frequencies missed the measured ones by 13% in the median and were mostly too high, most of all in the magnets Fe and FeSn, at 1.7 and 2.6 times the measured."}, "notes": ["BoltzTraP2 interpolated the bands from 3213 irreducible k-points. The sums over the Fermi surface are at 300 K, without spin–orbit coupling. The plasma frequency is Drude's, unscreened. All electrons are taken to have one mean free path λ, which isn't calculated. Correlations that make electrons heavier are left out.", "These are the figures of the magnetic order that is given, and can change much with that order.", "The remaining notes are on the crystal's structure and ground state.", "r²SCAN puts the magnetic metals Cr, Fe and Co too low in energy beside many of their compounds, so one that has been made can seem unstable, most of all where that element is among its competing phases.", "r²SCAN can give a metal moments that are too large, or that the real one lacks, and can choose the wrong order."], "structure": {"cell": {"a": 6.529, "b": 7.627, "c": 4.002}, "sites": [["Y", "2a", 0, 0, 0], ["Fe", "4g", 0.1472, 0.3772, 0], ["Fe", "4g", 0.4433, 0.1519, 0], ["Si", "4g", 0.2451, 0.6845, 0]], "relaxed_in": "r²SCAN", "starting_structure": "a calculated one from the Materials Project"}, "values": {"plasma_frequency_eV": 3.14, "rms_fermi_velocity_1e5_m_per_s": 3.65, "resistivity_times_mean_free_path_1e-16_ohm_m2": 20.1, "lowest_plasma_frequency_eV": 2.77, "highest_plasma_frequency_eV": 3.42, "resistivity_times_mean_free_path_along_best_axis_1e-16_ohm_m2": 18.4, "resistivity_times_mean_free_path_along_worst_axis_1e-16_ohm_m2": 21.6, "spin_polarisation_of_current_percent": 66}, "ground_state": {"method": "r²SCAN", "program": "dft", "energy_above_hull_meV_per_atom": 31, "magnetic_order": "ferromagnetic", "kind_of_order_is_decided_in_this_method": false}, "notes_on_the_results": {"notes": ["The plasma frequency is 3.42 eV along c, 3.21 along a and 2.77 along b, with a root mean square of 3.14.", "The resistivity times λ is 18.4 × 10⁻¹⁶ Ω m² along c, 20.6 along a and 21.6 along b, with a harmonic mean of 20.1.", "The mean plasma frequency is 2.86 eV for the majority spin and 1.30 eV for the minority spin, which add in squares. In these sums the two spins have 0.25 and 0.15 states per eV and atom, with root-mean-square velocities of 4.21 and 2.46 × 10⁵ m/s. With one relaxation time, the current's spin polarisation is 66%, in favour of the majority spin.", "The remaining notes are on the crystal's structure and ground state.", "The crystal's relaxation began in space group P4_2/mnm with 14 atoms in the primitive cell, and didn't keep that symmetry."]}, "run_times": {"this_property": ["r²SCAN single point with band energies, 19 runs (14 atoms, 448 k-points, spin-polarised): from 52 s (bands at 75 k-points) to 1.9 min (bands at 392 k-points) on 16 vCPUs (AMD EPYC), summing to 24 min.", "BoltzTraP2, band interpolation and Boltzmann transport, 4 runs (14 atoms, 18 bands): from 8 s (75 irreducible k-points) to 11 s (1,176 irreducible k-points) on 4 vCPUs (AMD EPYC), summing to 37 s.", "BoltzTraP2, band interpolation and Boltzmann transport (14 atoms, 18 bands, 3,213 irreducible k-points): 37 s on 32 vCPUs (AMD EPYC).", "Together these used 6.8 vCPU-hours."]}}